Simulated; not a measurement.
{"step": "Si2H6* → SiH3SiH2* + H*", "covered_by": "Si*, 18 in the cell, or 14.5 a nm²", "face": "tetragonal WSi₂(112)", "about": "Part of a network of reactions for the thermal atomic layer deposition of WSi2 on itself. The slab was cut from the crystal at rev-vdW-DF2's lattice (a = 3.226, c = 7.858 Å), and is 8.4 Å thick, with its lowest 57% of atoms held and Si outermost. In rev-vdW-DF2 it had the lowest surface energy of 19 endings of 9 low-index faces that aren't polar, each in its smallest cell, at chemical potentials midway between those of the film's equilibria with its two neighbouring solids. In rev-vdW-DF2's tests of this slab with Cl, CO and an adatom, a finer k-mesh than the energies' moved an energy of adsorption by up to 0.005 eV (0.3%), a wider cell (where the site was the same) by 0.04 eV (2.4%), and more held layers by 0.09 eV (5.5%), where the percentages are of those energies' mean size. Its outer atoms shift off their symmetric places, in patterns that lie within 0.02 eV a cell of one another. The film is taken to be this form of the crystal, though it may grow in another, or be amorphous.", "method": "Plane-wave PAW DFT in our DFT code. rev-vdW-DF2 made the structures and vibrations, from starts that learned potentials proposed, and r²SCAN+rVV10, optB88-vdW and RPBE are single points on those structures. optB88-vdW is close kin to rev-vdW-DF2, so their agreement shows little. RPBE has no dispersion, so it binds large fragments too weakly, to the slab and to each other. A star marks what is adsorbed. Energies are electronic, with no zero-point energy unless they say so. PET-MAD ran with D3 dispersion. The slab is W24Si60, with its lowest 48 atoms held, in a cell of 1.24 nm² by 27.5 Å, with a dipole correction. Its k-mesh is 2×2 shifted for structures and 3×3 for energies, which are extrapolated from a Gaussian smearing of 0.2 eV. Each energy had a search for lower electronic states. rev-vdW-DF2's also tested for a magnet, and the other methods have spin only where it found one. In a bond or a structure the slab's atoms are marked (s) and the layer's (l), and z is from the slab's highest atom under the layer alone. Atoms count as bonded within 1.22 times the sum of their covalent radii plus 0.1 Å, and hollows of different stacking aren't told apart. Wavenumbers are with the slab held still, so by the reduced mass the stretch of a bond to one of its atoms is too low, by up to about half where that atom is much the lighter. The layer is held still too, so the stretch of a heavy atom's bond to one of its light atoms can be several times too low. The layer serves as the surface. Its atoms stay near their places in the lowest arrangement found in which all touch the slab, and none of the slab's moves by over about 1.8 Å. Each energy is taken against that layer alone. Whatever the equation names is added to the whole layer. Whether such a layer would form, or last at a process's temperature, isn't tested here. Each reactant and product is at its lowest found, in a cell of its own with the whole layer. But Si2H6* was sought by landing the free molecule, so a lower form may lie behind a barrier. A path may pass through such a form, and the values still count from the given one.", "the_layer_alone_in_rev-vdW-DF2": {"copies_by_their_bonds": {"Si to 1 Si": 7, "Si to 2 Si and 1 W": 6, "Si to 2 Si": 2, "Si to 1 Si and 1 W": 1, "Si to 3 Si and 1 W": 1, "Si to 3 Si": 1}, "contacts_of_bonding_length_between_copies": {"Si–Si": 27}, "it_rebuilds_the_face": "It moves atoms of the slab by up to about 1.4 Å."}, "search": "The learned potential PET-MAD began 18 scans and 40 guesses with the bonds half made, and refined the lowest. DFT tried 1 of its lowest paths, and a lower one may exist. Moves between sites are taken to be faster than the step.", "known_errors": ["Against 15 barriers of small molecules on Ru, Rh, Ir and NiAl, derived from measurements (three are those of functionals that match molecular beams, one of them RPBE), the mean absolute error was 0.41 eV (46% of the mean size) in rev-vdW-DF2, 0.50 (55%) in r²SCAN+rVV10, 0.35 (39%) in optB88-vdW and 0.16 (18%) in RPBE. On average rev-vdW-DF2 put the 7 from the gas 0.56 eV (77%) too low, the 5 splittings on the surface 0.29 eV (31%) too low and the 3 recombinations 0.28 eV (22%) too high. In rev-vdW-DF2, 29 differences between them of over 0.2 eV (0.87 on average) were 58% off, and 86% had the right sign. So rev-vdW-DF2 missed our pass mark (0.2 eV and 25%, with differences under 50% off and 85% right in sign). RPBE met it. Trends between faces are barely tested. No measured case had a halogen, a precursor or a large ligand, or was on Mo or a silicide.", "That check is of clean faces. Among spectators only two values were checked, water's binding among O on Ru and CO's barrier to burning among O on Rh (with 0.44 of a layer, against the measured 0.5), and the mean absolute error was 0.18 eV (20% of the mean size) in rev-vdW-DF2, 0.33 (37%) in r²SCAN+rVV10, 0.18 (21%) in optB88-vdW and 0.27 (30%) in RPBE. These are too few for a pass.", "A lower arrangement may exist. A fragment that is no step's reactant has seldom had such a start.", "Of 161 random states and tops on covered faces, a search twice as long from another seed found one lower by over 0.1 eV for 29 (18%), by 1.12 eV at most, and only a higher one for 25. It found one for 1 of the 2 that had none.", "In 14 random cases with no spin in the narrower cells, VASP's r²SCAN+rVV10 gave the saddles' heights over their two ends within 0.008 eV of this program's on average (1.0% of their mean size), and 0.04 eV at worst."], "outcome": "The top is a saddle that was converged on DFT's forces, with a negative curvature along its mode. DFT relaxations from its two sides gave the structures before and after it. Those could stop at 0.05 eV/Å, so either may be a shelf and no true minimum.", "top_above_the_reactants_eV": {"covered": {"rev-vdW-DF2": 0.36, "r²SCAN+rVV10": 0.38, "optB88-vdW": 0.37, "RPBE": 0.49, "range": "0.13 eV, 32% of their mean size (0.02 eV without RPBE)"}, "clean": {"rev-vdW-DF2": 0.28, "r²SCAN+rVV10": 0.3, "optB88-vdW": 0.38, "RPBE": 0.4}}, "top_above_the_free_molecule_eV": {"clean": {"rev-vdW-DF2": -0.11, "r²SCAN+rVV10": -0.08, "optB88-vdW": -0.09, "RPBE": 0.61}}, "top_above_the_products_eV": {"clean": {"rev-vdW-DF2": 1.53, "r²SCAN+rVV10": 1.74, "optB88-vdW": 1.6, "RPBE": 1.66}}, "reaction_energy_eV": {"clean": {"rev-vdW-DF2": -1.25, "r²SCAN+rVV10": -1.44, "optB88-vdW": -1.22, "RPBE": -1.25}}, "rates": {"about": "By transition-state theory, at kT/h over the highest in free energy of the top and the two sides, with no tunnelling, diffusion or count of equivalent paths. Where two fragments meet, a constant is per site, and is to be multiplied by both coverages. The adsorbate's atoms vibrate harmonically on a rigid slab, with imaginary modes and those under 50 cm⁻¹ raised to that, which understates the entropy of what is loosely bound. They leave out the layer's own vibrations and the entropy of its arrangements.", "°C": [200, 300, 400], "forward": {"rev-vdW-DF2_zero_point_change_to_the_top_eV": -0.05, "rev-vdW-DF2_prefactor_over_the_top_at_300_°C_per_s": "3.2e+11", "log10_rate_constant_per_s": {"rev-vdW-DF2": [8.2, 8.8, 9.2], "r²SCAN+rVV10": [8.0, 8.6, 9.1], "optB88-vdW": [8.1, 8.7, 9.1], "RPBE": [6.9, 7.7, 8.2], "range": [1.3, 1.1, 1.0], "range_without_RPBE": [0.2, 0.2, 0.1]}}, "from_the_gas": {"about": "Of an ideal gas that is trapped at every collision, and then either leaves or takes this step, on 15 sites a nm².", "collisions_per_site_and_s_at_10_Pa": [10000.0, 9300.0, 8600.0], "log10_chance_per_collision": {"rev-vdW-DF2": [-0.4, -0.7, -1.0], "r²SCAN+rVV10": [-0.5, -0.8, -1.1], "optB88-vdW": [-0.1, -0.3, -0.5], "RPBE": [-8.7, -7.7, -6.9], "range": [8.6, 7.4, 6.4], "range_without_RPBE": [0.4, 0.5, 0.6]}}}, "in_rev-vdW-DF2": {"apart": {"Si2H6*": "no bond to the slab", "H*": "H to 1 Si", "SiH3SiH2*": "Si to 1 Si"}, "along_the_path": {"before": {"eV_against_the_top_on_the_structures_mesh": -0.36, "parting_Si5–H8_Å": 1.5, "bonded": "no bond to the slab"}, "top": {"eV_against_the_top_on_the_structures_mesh": 0.0, "parting_Si5–H8_Å": 1.68, "bonded": "Si to 1 Si; H to 1 Si"}, "after": {"eV_against_the_top_on_the_structures_mesh": -0.6, "parting_Si5–H8_Å": 2.42, "bonded": "Si to 1 Si; H to 1 Si"}}, "at_the_top": {"bonds_to_the_slab_Å": {"Si5–Si(l)": [2.75], "H8–Si(l)": [1.67]}, "own_bonds_Å": {"Si1–H2": 1.49, "Si1–H3": 1.5, "Si1–H4": 1.5, "Si1–Si5": 2.35, "Si5–H6": 1.5, "Si5–H7": 1.51, "Si5–H8": 1.68}, "bader_charge_e": -0.25, "bader_charges_e": {"Si1": 2.01, "H2": -0.65, "H3": -0.65, "H4": -0.64, "Si5": 1.57, "H6": -0.63, "H7": -0.63, "H8": -0.64}, "work_function_eV": {"the_layer_alone": 4.77, "with_it": 4.71}, "wavenumbers_cm-1": "170i 51 52 90 94 171 317 400 414 462 532 573 590 757 836 900 902 945 1458 2052 2085 2128 2144 2150", "structure_Å": "Si1 0.00 0.00 4.74; H2 -0.54 1.21 4.05; H3 1.46 -0.13 4.43; H4 -0.17 0.15 6.22; Si5 -1.03 -1.97 4.00; H6 -2.53 -2.05 4.07; H7 -0.57 -3.07 4.93; H8 0.00 -2.65 2.85; Si(l) -1.59 -0.92 1.52; Si(l) 0.90 -3.52 1.75"}}, "notes": ["Si2H6* is taken as it lands from the gas, with no full bond from its Si to the slab. A form with one may be much lower, and may be the one in which it lands on another face."], "doubts": ["Some of these results are doubtful; see the notes after them."], "notes_on_the_results": {"doubts": ["Si2H6* moves an atom of the slab or the layer by 1.23 Å, so it doesn't simply lie on the face as that was cut.", "In rev-vdW-DF2 3 of 6 starts of Si2H6* didn't stay as they were. The lowest of those moved an atom of the surface by 1.8 Å, 0.36 eV above the given state.", "H* moves an atom of the slab or the layer by 1.5 Å, so it doesn't simply lie on the face as that was cut.", "In rev-vdW-DF2 3 of 5 starts of SiH3SiH2* didn't stay as they were. The lowest of those moved an atom of the surface by 1.7 Å, 0.25 eV above the given state.", "The top moves an atom of the slab or the layer by 1.04 Å, so it doesn't simply lie on the face as that was cut."]}, "run_times": ["a search for a fragment's layers with the learned potential PET-MAD (113 atoms): 3,032 s on 16 vCPUs (AMD EPYC).", "anneals by molecular dynamics, and relaxations with a learned potential, and not DFT (102 atoms): 103 s on one shared H100.", "relaxations with a learned potential, and not DFT (102 atoms): 2 s on one shared H100.", "rev-vdW-DF2 relaxation of a slab in our DFT code, 5 runs (102 atoms): 54 to 123 s each on 16 vCPUs (AMD EPYC, Intel Xeon).", "rev-vdW-DF2 single point on a slab in our DFT code, with a search for lower electronic states, 4 runs (102 to 110 atoms): 28 to 286 s each on 16 vCPUs (AMD EPYC).", "a search for a fragment's poses with the learned potential PET-MAD (110 atoms): 375 s on 16 vCPUs (Intel Xeon).", "a search for a step's saddles with the learned potential PET-MAD (110 atoms): 2,337 s on 16 vCPUs (AMD EPYC).", "rev-vdW-DF2 search for a saddle and its ends in our DFT code, with the learned potential PET-MAD choosing the steps (110 atoms): 1,054 s on 16 vCPUs (Intel Xeon).", "r²SCAN+rVV10 single point on a slab in our DFT code, with a search for lower electronic states, 2 runs (102 to 110 atoms): 146 to 154 s each on 16 vCPUs (AMD EPYC).", "optB88-vdW single point on a slab in our DFT code, with a search for lower electronic states, 2 runs (102 to 110 atoms): 41 to 45 s each on 16 vCPUs (AMD EPYC).", "RPBE single point on a slab in our DFT code, with a search for lower electronic states, 2 runs (102 to 110 atoms): 49 to 51 s each on 16 vCPUs (AMD EPYC, Intel Xeon).", "rev-vdW-DF2 force constants of an adsorbate by finite differences in our DFT code, 2 runs (110 atoms): 294 to 719 s each on 16 vCPUs (AMD EPYC, Intel Xeon)."]}